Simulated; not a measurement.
{"formula": "Ca2AlRhO6", "space_group": "P2_1/c", "property": "orbital make-up of the electronic states", "method": {"name": "r²SCAN, with Löwdin's projections of the states", "program": "our DFT code", "known_error": "In our tests on 61 crystals, our DFT code and VASP agreed within 0.05 eV on a centre and 1 point on a share nine times in ten, but another choice of orbitals often changes a share by 10 to 60% of itself, and typically moves a centre by 0.1 eV, or by 0.3 for an early metal's d and 0.7 for a metal's p."}, "notes": ["Our DFT code projects the states on free atoms' orbitals, made orthogonal by Löwdin's method, and our own script averages over energy, so counts and shares are approximate.", "A shell's centre is the mean energy of the middle 80% of its filled states, over all its element's atoms, and its marks are the means around their 10% and 90% points. Its count includes its share of the bonds, so a formally empty shell has one too.", "What a shell has below the lowest energy that is counted, as in the 2s bands of N, O and F, is left out, so its count can be short.", "Energies are from the Fermi level, and states are counted down to −12 eV. A shell may have gaps between its marks, so its centre is a mean and needn't be a level. Weight in a distant band can pull a mark far out, and the centre too.", "Densities of states are of both spins, and are converged to about 5%, except beside narrow peaks and in dips. Those at the Fermi level are averaged over about 0.1 eV, so beside a steep edge they take in its tail.", "The rest of the states lies in shells that aren't named, such as most elements' outer s, or in no orbital, as between the atoms. Most metals' empty p shells aren't projected on, so their neighbours' counts and shares take in part of that weight.", "The empty d shell of Ca is projected on for the shares, and not for the counts.", "The d shell of Ca is wide enough to take in part of the neighbours' states, so its weight at the Fermi level can be too high.", "The remaining notes are on the crystal's structure and ground state.", "Without a U, r²SCAN can turn an insulating oxide or halide with moments into a metal.", "r²SCAN can give a metal moments that are too large, or that the real one lacks, and can choose the wrong order."], "caution": "The crystal's structure or ground state is in some doubt; see the notes after the results.", "values": {"filled_shells": {"Al 3p": {"electrons_per_atom": 0.6, "centre_eV": -4.87, "lower_mark_eV": -6.5, "upper_mark_eV": -2.2}, "Rh 4d": {"electrons_per_atom": 6.7, "centre_eV": -4.3, "lower_mark_eV": -6.6, "upper_mark_eV": -0.5}, "O 2p": {"electrons_per_atom": 5.1, "centre_eV": -3.08, "lower_mark_eV": -6.0, "upper_mark_eV": -1.1}}, "states_at_the_fermi_level_per_eV_per_atom": 0.33, "mean_states_per_eV_per_atom_in_ranges_from_the_fermi_level": {"−1.5 to 0 eV": 0.51, "−0.3 to 0 eV": 0.33, "0 to 0.3 eV": 0.32, "0 to 1.5 eV": 0.13}, "shares_at_the_fermi_level_percent": {"Rh 4d": 49, "O 2p": 45, "Ca 3d": 2, "Al 3p": 1, "the rest": 3}, "states_at_the_fermi_level_per_eV_per_atom_of_its_element": {"Ca 3d": 0.039, "Al 3p": 0.029, "Rh 4d": 1.61, "O 2p": 0.25}}, "structure": {"cell": {"a": 5.297, "b": 5.363, "c": 9.189, "beta": 125.19}, "sites": [["Ca", "4e", 0.2577, 0.0426, 0.749], ["Al", "2a", 0, 0, 0], ["Rh", "2d", 0.5, 0, 0.5], ["O", "4e", 0.1712, 0.0147, 0.2457], ["O", "4e", 0.2431, 0.7139, 0.0387], ["O", "4e", 0.3262, 0.2059, 0.0389]], "relaxed_in": "r²SCAN", "starting_structure": "a calculated one from the Alexandria database"}, "ground_state": {"method": "r²SCAN", "program": "our DFT code", "energy_above_hull_meV_per_atom": 24, "magnetic_order": "ferromagnetic"}, "notes_on_the_results": {"notes": ["Within 1.5 eV of the Fermi level the density of states, per eV and atom and averaged over about 0.1 eV, is highest (1.13) at the lower end of that range. Within 1.5 eV of the Fermi level it is lowest (0.000) at the upper end of that range.", "The remaining notes are on the crystal's structure and ground state.", "The ground state leaves out spin–orbit coupling, which is strong on Rh, and can change or remove the moments, and with them the order and any gap."]}, "run_times": {"this_property": ["Our DFT code, r²SCAN single point with density of states, 2 runs (20 atoms, 245 k-points, 1,404-point k-mesh for the density of states, spin-polarised): 1.8 to 1.9 min each on 16 vCPUs (AMD EPYC).", "Of these, the runs added for the analysis of the shells (methods run: r²SCAN) used 28 vCPU-minutes.", "Of these, the runs added for the analysis of the Fermi level (methods run: r²SCAN) used 31 vCPU-minutes.", "A calculation may also rest on runs that weren't added for it."]}}